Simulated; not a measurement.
{"formula": "GaAlN2", "space_group": "Pmc2_1", "property": "point defect", "of": {"defect": "Si on Ga's site"}, "method": {"name": "HSE06 supercell at one k-point, with the atoms held where r²SCAN left them after a search in PBEsol, and corrected for its size", "program": "VASP 6.6.1, with our DFT code for the band gap and the permittivities, and pydefect 0.10.1 for the correction", "known_error": "Twenty donors' levels were 0.13 eV from measured ones on average, but the eight deeper than 0.1 eV were 0.3 off and the worst 1.2."}, "notes": ["Charges from +1 to −1 were calculated, in a supercell of 64 atoms whose images lie 9.8 Å apart. There, at one mean-value k-point, away from Γ, VASP relaxed eight defect structures with PBEsol, and then, with r²SCAN, the best at each charge that the defect held. A relaxation stops, often at its first step in the second functional, once it is predicted to gain under 4 meV more in the first or 8 meV in the second, and that gain is counted. One that runs out of steps may have up to 50 meV left. The size correction (after Kumagai and Oba) uses a static permittivity of 8.6 to 9.7 by axis.", "Only the nearest neighbours are listed, so longer bonds may be left out.", "The remaining notes are on the crystal's structure and ground state.", "The gap in r²SCAN is typically 20 to 30% too narrow, by our tests."], "caution": "Some of these results are doubtful; see the notes after them.", "structure": {"cell": {"a": 3.145, "b": 5.438, "c": 5.093}, "sites": [["Ga", "2a", 0, 0.1683, 0], ["Al", "2b", 0.5, 0.3342, 0.4995], ["N", "2a", 0, 0.1734, 0.385], ["N", "2b", 0.5, 0.3404, 0.8712]], "relaxed_in": "r²SCAN", "starting_structure": "an ordered model of a disordered alloy, made by putting other elements into a structure from the Materials Project or the Crystallography Open Database and relaxing it with the learned potential PET-OMat"}, "values": {"host_band_gap_eV": 4.38, "stable_charges": [1, 0], "transition_levels": [{"charges": "+1/0", "above_valence_band_eV": 4.33, "below_conduction_band_eV": 0.04, "kind": "shallow donor"}]}, "ground_state": {"method": "r²SCAN", "program": "our DFT code", "energy_above_hull_meV_per_atom": 3, "magnetic_order": "none"}, "notes_on_the_results": {"notes": ["VASP then ran HSE06 on two of the defect's structures and on the perfect cell, with the atoms held. Those are the states that were stable in r²SCAN or might become so, and the hybrid hasn't tested any other charge. The valence-band top is the perfect cell's highest level, moved by r²SCAN's step from its k-point to the true top, and the gap of 4.4 eV is HSE06's by our DFT code.", "As the Fermi level rises through the gap, the defect's charge goes from +1 to 0. (+1/0) is shallow: no deeper state of its electron was found, and a hydrogen-like model with a calculated band mass of 0.26 free-electron masses binds it by roughly 0.044 eV. No negative state was found to be stable in the gap.", "Counting from the valence-band top, the study from r²SCAN's energies, in the same gap, has (+1/0) shallow, about 0.044 eV from the conduction-band bottom by a hydrogen-like model.", "At a charge of +1, it has 4 N at 1.78 Å, where Ga had 4 N at 1.95 Å.", "In HSE06 some of the charge is in a band at a charge of 0, so that state is left out.", "These further numbers aren't settled. A state at a charge of 0 isn't counted, since some of the charge is in a band. If it is counted, then by HSE06's own states, at +1 and 0, (+1/0) lies 0.51 eV inside the conduction band. The energy of so spread an electron depends on the cell. At its one k-point, the perfect crystal's lowest empty level lies 0.98 eV above the conduction-band bottom, and the electron gains up to 0.19 eV by exchange with itself.", "A shallow level's depth isn't the hybrid's own, since the model takes its mass and permittivity from the study in r²SCAN. HSE06 often makes so wide a gap too narrow, by a few tenths of an eV or, in the widest, by over 2 eV, so levels may lie further from one edge or both than is given, and one just inside the true gap may be missed."]}, "run_times": {"this_property": ["Our DFT code, r²SCAN single point (8 atoms, 108 k-points): 5 s on 4 vCPUs (AMD EPYC).", "Our DFT code, HSE06 single point (8 atoms, 72 k-points): 9 s on 16 vCPUs (AMD EPYC).", "Our DFT code, r²SCAN single point with band energies (8 atoms, 250 k-points, bands at 4 k-points): 7 s on 4 vCPUs (AMD EPYC).", "Our DFT code, r²SCAN DFPT Γ-point phonons, permittivity and Born charges with their ground state (8 atoms, 108 k-points, further k-points of its own for the field's response): 10 s on 16 vCPUs (AMD EPYC).", "pydefect, finite-size charge corrections, 12 runs: 2 to 3 s each on 4 vCPUs (AMD EPYC), summing to 27 s.", "Its runs, timed or not, include those on the perfect crystal, and the semilocal search for the defect's structures."]}}